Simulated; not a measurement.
{"formula": "Sr2YPdO6", "space_group": "Fm-3m", "property": "band gap", "method": {"name": "HSE06, without phonons or spin–orbit coupling", "program": "dft", "known_error": "In our tests HSE06 and r²SCAN disagreed on which magnets are half-metals, as on Co₂MnSi and Co₂FeSi, and we have no test of one spin's gap against measurement."}, "notes": ["HSE06 exaggerates a metal's splitting of the spins, and can make a half-metal of one that really has no such gap, or no moments.", "The calculation keeps the crystal's symmetry, so it could miss a gap that needs orbitals or charges to order, or atoms to pair.", "Spin–orbit coupling, which is left out, can open a gap in a partly filled 4d or 5d shell.", "The remaining notes are on the crystal's structure and ground state.", "Without a U, r²SCAN can turn an insulating oxide or halide with moments into a metal.", "r²SCAN can give a metal moments that are too large, or that the real one lacks, and can choose the wrong order."], "caution": "The crystal's structure or ground state is in some doubt; see the notes after the results.", "structure": {"cell": {"a": 8.211}, "sites": [["Sr", "8c", 0.25, 0.25, 0.25], ["Y", "4a", 0, 0, 0], ["Pd", "4b", 0.5, 0.5, 0.5], ["O", "24e", 0.2634, 0, 0]], "relaxed_in": "r²SCAN", "starting_structure": "a calculated one from the Alexandria database"}, "values": {"band_gap_eV": 0.0, "gap_of_one_spin_eV": 3.93, "sizes_of_the_largest_moments_within_atomic_spheres_μB": {"Pd": 0.32, "O": 0.1}}, "ground_state": {"method": "r²SCAN", "program": "dft", "energy_above_hull_meV_per_atom": 89, "band_gap_eV": 0.0, "magnetic_order": "ferromagnetic"}, "notes_on_the_results": {"notes": ["It is a half-metal in HSE06: the majority spin has a gap of 3.93 eV, with the Fermi level about 0.5 eV above the gap's lower edge.", "In r²SCAN it is a half-metal too.", "The remaining notes are on the crystal's structure and ground state.", "The Pd ions lie on a symmetry axis and, by a rough count from the net moment, may have their d level partly filled. Uniform strains that split it led to no clearly lower state, but no run started from a Jahn–Teller distortion that alternates from ion to ion. So r²SCAN could have missed a gap that needs such a distortion, or an order of the orbitals or charges."]}, "run_times": {"this_property": ["HSE06 single point with band energies (10 atoms, 5×5×5 k-mesh, bands at 6 k-points, spin-polarised): 46 s on 16 vCPUs (Intel Xeon).", "PBEsol+U single point (10 atoms, 16 k-points, spin-polarised): 8 s on 4 vCPUs (Intel Xeon).", "HSE06 single point (10 atoms, 5×5×5 k-mesh, spin-polarised): 11 s on 16 vCPUs (AMD EPYC).", "Together these used 16 vCPU-minutes."]}}